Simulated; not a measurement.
{"formula": "K2PuS3", "space_group": "C2/m", "property": "refractive index and optical absorption", "method": {"name": "r²SCAN+rVV10 by independent particles, moved to HSE06's gap, without excitons, local fields, phonons or spin–orbit coupling", "program": "dft", "known_error": "We have no test on magnets, and in our tests on 54 other crystals with direct gaps over 1.2 eV, it missed the refractive index measured below the gap by 3% on average."}, "notes": ["Spin–orbit coupling, which is left out, splits a partly filled f shell, and may change the gap and this spectrum markedly.", "The onsets share the error of HSE06's gap. We have no test on such magnets, and in our tests on four magnetic dioxides of actinides HSE06 missed the measured gap by 0.3 eV on average.", "Coordinates of k are in the reciprocal axes of the conventional cell.", "The remaining notes are on the crystal's structure and ground state.", "A partly filled 5f shell has several states in r²SCAN, and a calculation can end in one that is up to 0.1 eV per atom above the lowest, with another gap and another ranking of the magnetic orders.", "r²SCAN puts the filled 5f levels of plutonium too high and the empty ones too low, so the real gap may be much wider than r²SCAN's.", "With spin–orbit coupling a gap in r²SCAN+rVV10 is usually too narrow, so it needn't be nearer the real one than the gap without.", "r²SCAN+rVV10 can choose the wrong magnetic order, or give one to a crystal that really has none."], "caution": "Some of these results are doubtful; see the notes after them.", "structure": {"cell": {"a": 7.192, "b": 12.566, "c": 7.614, "beta": 108.89}, "sites": [["K", "2a", 0, 0, 0], ["K", "2d", 0, 0.5, 0.5], ["K", "4g", 0, 0.3465, 0], ["Pu", "4h", 0, 0.1677, 0.5], ["S", "4i", 0.196, 0, 0.7036], ["S", "8j", 0.2429, 0.1876, 0.2917]], "relaxed_in": "r²SCAN+rVV10", "starting_structure": "a calculated one from the Alexandria database"}, "values": {"refractive_index_at_long_wavelengths": 2.29, "electronic_permittivity": 5.24, "refractive_index_at_589_nm": 2.63, "refractive_index_at_589_nm_by_polarisation": {"nearly perpendicular to the ab plane": 2.24, "along b": 2.85, "at 10° from a": 2.81}, "birefringence_at_long_wavelengths": 0.296, "birefringence_at_589_nm": 0.603, "abbe_number": null, "onset_of_direct_absorption_at_1_per_μm_eV": 1.81, "onset_above_band_gap_eV": 0.18, "onset_of_direct_absorption_at_10_per_μm_eV": 1.99, "direct_absorption_at_589_nm_per_μm": 13, "efficiency_of_an_ideal_solar_cell_0.5_μm_thick_by_direct_absorption_percent": 23.7}, "ground_state": {"method": "r²SCAN+rVV10", "program": "dft", "energy_above_hull_meV_per_atom": 0, "magnetic_order": "ferromagnetic", "kind_of_order_is_decided_in_this_method": false}, "notes_on_the_results": {"notes": ["Every transition is moved up by 1.09 eV, which makes the least direct gap 1.78 eV, as in HSE06. The band gap in HSE06 is 1.62 eV, and without phonons nothing is absorbed between the two.", "The transition across r²SCAN+rVV10's least direct gap, at the zone-boundary point k = (0, 1, 0), is forbidden or nearly so: its Kane energy 2|p|²/m is under 0.01 eV. The first transition at that point whose mean Kane energy is 1 eV or more lies 2.32 eV higher.", "Some polarisation reaches 1 per μm at 1.78 eV, and at 2.07 eV all of them do, a spread of 0.29 eV. The first polarisation lies along b and the last perpendicular to the ab plane, 90° apart.", "Up to 9 eV, the mean ε₂, smoothed by 0.1 eV, has peaks of 2.8 at 2.6 eV, 4.7 at 5.0 eV, 4.2 at 6.2 eV and 4.1 at 7.1 eV.", "Light of 589 nm lies above the direct gap, so the index there is the real part of a complex one, which we haven't tested and which can change fast with the wavelength. The mean index doesn't rise from 656 nm to 486, where it is 2.77 and 2.66, so it has no Abbe number.", "Sunlight (AM1.5G) offers 24.7 mA/cm² above the band gap of 1.62 eV, of which a film 500 nm thick on a mirror, with no reflection at its front, absorbs 19.5 by direct transitions. With only the radiative loss of a perfect absorber with that gap, a film's efficiency would be 23.7%. That is as uncertain as the absorption near the edge.", "The shift exceeds the gap that it corrects, so the strength of the absorption near the edge is uncertain. Where that absorption is strong, the index is uncertain too, even at long wavelengths. In a magnet one shift for all transitions is crude, and those within an ion's own shell, which colour many such crystals, are missing. With Pu, spin–orbit coupling could lower the edge by anything from almost nothing to about 1.2 eV, and no value from this spectrum is corrected for that. If p, d or f levels of Pu form a band edge, spin–orbit coupling mixes them, which can brighten a weak or forbidden transition, though not one that parity forbids, and can shrink the spread between polarisations. r²SCAN+rVV10 misplaces the f levels of Pu, so the transitions from or to them are unreliable.", "The remaining notes are on the crystal's structure and ground state.", "The ground state's moments on plutonium are the spins alone, without the orbital moments that spin–orbit coupling brings. The real moments on plutonium, and their order, may be quite different, or they may vanish.", "The magnetic order is undecided, since the lowest states are too close to rank with confidence."]}, "run_times": {"this_property": ["HSE06 single point with band energies, 2 runs (12 atoms, 3×3×3 k-mesh, bands at 6 k-points, spin-polarised): 7.9 to 12 min each on 16 vCPUs (Intel Xeon).", "PBEsol+U single point, 3 runs (12 atoms, 8 k-points, spin-polarised): 14 to 91 s each on 4 vCPUs (Intel Xeon), summing to 2.7 min.", "PBEsol+U search for the lowest filling of the orbitals (12 atoms, 8 k-points, spin-polarised, light settings): 2.5 min on 4 vCPUs (AMD EPYC).", "r²SCAN+rVV10 single point with independent-particle optics, 2 runs (12 atoms, 160 k-points, spin-polarised): 2.0 min (1 k-point for the optics, 43 empty bands) and 5.0 min (83 empty bands, k·p interpolation between the k-points) on 16 vCPUs.", "Together these used 7.4 vCPU-hours."]}}